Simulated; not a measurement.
{"formula": "Pd13Cu3", "space_group": "Amm2", "property": "magnetic ground state among collinear orders", "method": {"name": "r²SCAN", "program": "dft", "known_error": "On metals with no moment on V to Ni or in an f shell in our tests, it told rightly whether a magnet has a net moment or is an antiferromagnet in 4 of 7, gave moments to 7 of 18 that have no magnetic order, and made weak magnets' moments several times too large. Its competing phases and elements may have used any of our builds. Put on one zero, their energies agreed within 0.13 meV per atom in nine of ten, but about one magnetic run in fifty ended in another state."}, "notes": ["The moments are spins alone, and a site's is that within a sphere whose radius is about 0.4 of its atom's shortest bond.", "A label such as Pd1 counts that element's sites, in the structure's order."], "caution": "Some of these results are doubtful; see the notes after them.", "structure": {"cell": {"a": 7.697, "b": 7.722, "c": 7.737}, "sites": [["Pd", "2a", 0, 0, 0.0004], ["Pd", "2a", 0, 0, 0.4924], ["Pd", "2b", 0.5, 0, 0.0001], ["Pd", "4c", 0.2555, 0, 0.7442], ["Pd", "4d", 0, 0.2475, 0.2459], ["Pd", "4e", 0.5, 0.2412, 0.2492], ["Pd", "8f", 0.2536, 0.2473, 0.4963], ["Cu", "2b", 0.5, 0, 0.496], ["Cu", "4c", 0.2508, 0, 0.2477]], "relaxed_in": "r²SCAN", "starting_structure": "a calculated one from the Alexandria database"}, "values": {"magnetic_order": "ferromagnetic", "kind_of_order_is_decided_in_this_method": false, "net_moment_μB_per_formula_unit": 2.91, "magnetisation_T": 0.15, "site_moments_μB": {"Pd1": 0.21, "Pd2": 0.22, "Pd3": 0.27, "Pd4": 0.23, "Pd5": 0.22, "Pd6": 0.22, "Pd7": 0.23, "Cu1": 0.04, "Cu2": 0.03}, "spin_polarisation_at_fermi_level_percent": -33, "list_of_orders": [{"order": "parallel spins", "energy_meV_per_magnetic_atom": 0}, {"order": "no moments", "energy_meV_per_magnetic_atom": 1.7}]}, "ground_state": {"method": "r²SCAN", "program": "dft", "energy_above_hull_meV_per_atom": 12}, "notes_on_the_results": {"notes": ["By their coarse meshes of k-points, the list's energies can be several meV off.", "The polarisation is averaged over about 0.1 eV, and is negative since it favours the minority spin.", "The magnetic order is undecided, since the lowest states are too close to rank with confidence. One of them has no moments, and the values are for another. DFT often gives a metal weak moments that the real one lacks, so this one's may not be real.", "This is the lowest state found from ten collinear starts. The list's distances and energies, per Pd, are from rougher runs with fewer k-points, on the structure relaxed from parallel spins. With the full k-points, and relaxed only where that promised a gain, the best other state lies 2.2 meV per Pd higher."]}}